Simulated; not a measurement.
{"formula": "Mg(ClO4)2·4H2O", "space_group": "C2/m", "property": "electric field gradients and quadrupole couplings", "method": {"name": "r²SCAN+rVV10", "program": "dft", "known_error": "In our tests on 74 crystals, 83 quadrupole couplings of various elements lay typically 10% from the measured ones, and within 25% four times in five, though small ones can be far off."}, "notes": ["The gradients are for atoms at rest. Vzz is the tensor's principal value of largest size. A coupling is the size of eQVzz/h, for the isotope's tabulated quadrupole moment Q (Stone, IAEA, INDC(NDS)-0833, 2021). A site's number counts its element's sites in the structure's order.", "Our tests had no ²H. Where water or a CH₃, NH₃ or NH₄ group turns, a measured coupling is an average, and can be far smaller.", "The remaining notes are on the crystal's structure and ground state.", "In a crystal of molecules, the gap in r²SCAN+rVV10 was typically 35 to 45% narrower than by G₀W₀ in our tests."], "values": {"sites": {"Mg": {"Vzz_1e21_V_per_m2": 1.92, "asymmetry": 0.26, "isotope": "25Mg", "quadrupole_coupling_size_MHz": 9.24, "highest_NQR_line_MHz": 2.73}, "H1": {"Vzz_1e21_V_per_m2": 3.83, "asymmetry": 0.15, "isotope": "2H", "quadrupole_coupling_size_MHz": 0.265, "highest_NQR_line_MHz": 0.209}, "H2": {"Vzz_1e21_V_per_m2": 4.12, "asymmetry": 0.13, "isotope": "2H", "quadrupole_coupling_size_MHz": 0.285, "highest_NQR_line_MHz": 0.223}, "Cl": {"Vzz_1e21_V_per_m2": -1.49, "asymmetry": 0.44, "Vzz_axis": "along b", "isotope": "35Cl", "quadrupole_coupling_size_MHz": 2.95, "highest_NQR_line_MHz": 1.52}, "O1": {"Vzz_1e21_V_per_m2": -15.4, "asymmetry": 0.7, "isotope": "17O", "quadrupole_coupling_size_MHz": 9.56, "highest_NQR_line_MHz": 2.66}, "O2": {"Vzz_1e21_V_per_m2": -15.7, "asymmetry": 0.72, "isotope": "17O", "quadrupole_coupling_size_MHz": 9.73, "highest_NQR_line_MHz": 2.7}, "O3": {"Vzz_1e21_V_per_m2": 20.2, "asymmetry": 0.05, "isotope": "17O", "quadrupole_coupling_size_MHz": 12.5, "highest_NQR_line_MHz": 3.74}, "O4": {"Vzz_1e21_V_per_m2": 20.1, "asymmetry": 0.05, "isotope": "17O", "quadrupole_coupling_size_MHz": 12.4, "highest_NQR_line_MHz": 3.73}, "O5": {"Vzz_1e21_V_per_m2": 19.4, "asymmetry": 0.01, "isotope": "17O", "quadrupole_coupling_size_MHz": 12.0, "highest_NQR_line_MHz": 3.6}}}, "structure": {"cell": {"a": 10.872, "b": 7.788, "c": 6.059, "beta": 112.23}, "sites": [["Mg", "2a", 0, 0, 0], ["H", "8j", 0.0483, 0.3303, 0.1342], ["H", "8j", 0.1513, 0.1, 0.7568], ["Cl", "4i", 0.3013, 0, 0.4049], ["O", "4g", 0, 0.2567, 0], ["O", "4i", 0.1268, 0, 0.8252], ["O", "4i", 0.1568, 0, 0.3382], ["O", "4i", 0.3588, 0, 0.6654], ["O", "8j", 0.1587, 0.3483, 0.6836]], "relaxed_in": "r²SCAN+rVV10", "starting_structure": "a measured one from the Crystallography Open Database"}, "ground_state": {"method": "r²SCAN+rVV10", "program": "dft", "energy_above_hull_meV_per_atom": 36, "magnetic_order": "none"}, "notes_on_the_results": {"notes": ["By Löwdin's projections, Cl's p orbital along the axis of Vzz holds 0.99 electrons, and the two across it 1.01 each on average. These counts move charge from anions to cations, so they compare only between sites with like neighbours, and to about 0.03 electron. In our tests an imbalance of under 0.2 electron followed the gradient poorly.", "The remaining notes are on the crystal's structure and ground state.", "Its volume ends 6% smaller than in the measured structure from which it began. The calculation leaves out thermal and zero-point expansion."]}, "run_times": {"this_property": ["r²SCAN+rVV10 single point with electric field gradients (23 atoms, 175 k-points): 8 s on 16 vCPUs (AMD EPYC).", "r²SCAN+rVV10 single point (23 atoms, 175 k-points): 10 s on 16 vCPUs (AMD EPYC).", "Together these used 4.8 vCPU-minutes."]}}